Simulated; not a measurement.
{"formula": "Pb(N3)Cl", "space_group": "P2_1/m", "property": "lattice thermal conductivity", "of": {"temperature_K": 600}, "method": {"name": "the phonons' Boltzmann equation with three-phonon, four-phonon and isotope scattering, and wave-like tunnelling between branches, on forces from r²SCAN", "program": "The DFT code, phono3py 4.13 and FourPhonon 1.3, with our own scripts for the force constants", "known_error": "In our tests near 300 K, some in PBEsol, crystals that were too anharmonic for this method or had imaginary modes came out at 0.3 to 4 times the measured value."}, "notes": ["The crystal is taken as perfectly ordered, and any mixing of its elements on one kind of site, as in a solid solution, would usually lower the conductivity, and greatly if their masses differ widely.", "Wavevectors q are in the reciprocal axes of the conventional cell.", "The vibrations are calculated without spin–orbit coupling, which can shift them with such heavy atoms.", "The remaining notes are on the crystal's structure and ground state.", "r²SCAN makes azides too stable beside N₂. So an azide can seem stable though the real one would release energy by giving off N₂.", "Without spin–orbit coupling, the gap in r²SCAN of a halide of Tl or Pb is typically about 10% too narrow.", "With spin–orbit coupling a gap in r²SCAN is usually too narrow, so it needn't be nearer the real one than the gap without."], "caution": "Some of these results are doubtful; see the notes after them.", "values": {"conductivity_W_per_m_K": null}, "structure": {"cell": {"a": 5.416, "b": 4.248, "c": 7.599, "beta": 100.84}, "sites": [["Pb", "2e", 0.1668, 0.25, 0.2641], ["N", "2e", 0.1288, 0.25, 0.8777], ["N", "2e", 0.3435, 0.25, 0.8645], ["N", "2e", 0.5552, 0.25, 0.8555], ["Cl", "2e", 0.7384, 0.25, 0.4512]], "relaxed_in": "r²SCAN", "starting_structure": "a calculated one from the Open Quantum Materials Database"}, "ground_state": {"method": "r²SCAN", "program": "dft", "energy_above_hull_meV_per_atom": 293, "magnetic_order": "none"}, "notes_on_the_results": {"notes": ["The conductivity isn't settled, since at 600 K the calculated widths of its phonons are on average 38.3% of their frequencies, counting none as over 100%, and we trust this perturbation theory only up to 8%. Without four-phonon scattering, whose calculated rates are unsure once they are so high, the mean width would be 14.3%. The fitted force constants give no imaginary phonon.", "The solution itself came to 0.65 W/(m K), as a mean over directions. That and the figures below may be far off, and count as no values. In our tests, crystals that were too anharmonic mostly came out at 0.4 to 0.9 times their measured conductivities, but CuI at 4 times. The force constants were fitted to the forces in 142 randomly displaced supercells, with Born charges found by perturbation theory with r²SCAN.", "By direction, the solution came to 1.15 W/(m K) along a, 0.44 along b and 0.41 along c, and its principal values are 0.36, 0.44 and 1.16. The lowest lies 4° from the normal to a and b.", "The heat capacity is 2.11 MJ/(m³ K). In displacements as large as classical thermal motion's, the cubic forces are 20% of the harmonic ones. The strongest bonds set that figure, which says little of a loosely held atom. Over all the modes, most of which carry little heat, the phonons' widths are on average 38.3% of their frequencies, and would be 14.3% without four-phonon scattering. Four-phonon collisions make 50% of the scattering of those that carry the heat.", "Half of the heat is carried by phonons below 48 cm⁻¹, and nine tenths below 153, in a spectrum that reaches 2170 and whose widest gap runs from 647 to 1364. Half is carried by free paths of over 0.43 nm, in modes that hold 4.3% of the heat capacity. Half is carried by phonons that are faster than 1.6 km/s, and half by those that live longer than 0.36 ps. These medians follow whichever modes still carry the heat, so more scattering can raise them. Those figures are of the mean over directions. In the worst one, half of the heat is carried by modes that hold 0.87% of the heat capacity, and the carriers' velocities have a median component that way of 1.2 km/s, and their lifetimes a median of 0.44 ps. In the best, those are 1.9%, 1.2 km/s and 0.38 ps.", "By frequency, in steps of 20 cm⁻¹ from zero, the shares of the heat are 19, 23, 17, 6, 7, 8, 7, 4, 3 and 2%, with 3% above 200. By branch, counted from the lowest at each wavevector, the first 6 carry 11, 18, 16, 9, 9 and 3%, and the other 24 together 35%.", "These are the 8 modes with the largest shares of the heat on this mesh of 1,001 wavevectors, each with its number of equivalent wavevectors, its frequency, speed and lifetime, and their joint share: branch 2 at q = (0, 0, 1/7), ×2, 13 cm⁻¹, 1.9 km/s, 12 ps, 3.0%; branch 3 at q = (0, 1/13, 0), ×2, 22 cm⁻¹, 3.5 km/s, 3.4 ps, 2.6%; branch 3 at q = (0, 0, 1/7), ×2, 19 cm⁻¹, 3.0 km/s, 3.5 ps, 2.0%; branch 1 at q = (1/11, 0, 0), ×2, 10 cm⁻¹, 1.7 km/s, 10 ps, 1.8%; branch 3 at q = (1/11, 1/13, 0), ×4, 29 cm⁻¹, 3.2 km/s, 1.5 ps, 1.6%; branch 2 at q = (1/11, 1/13, 0), ×4, 17 cm⁻¹, 1.9 km/s, 4.5 ps, 1.6%; branch 3 at q = (1/11, 0, 0), ×2, 21 cm⁻¹, 3.6 km/s, 1.9 ps, 1.4%; branch 2 at q = (0, 1/13, 1/7), ×4, 17 cm⁻¹, 1.6 km/s, 4.5 ps, 1.3%. The modes nearest Γ also stand for the longer waves that the mesh misses, so their shares, and those of the lowest frequencies, depend on the mesh. The four-phonon rates are sampled at random, so the lifetime and share of a mode that is scattered mostly that way can be far off.", "It would be 43% higher without four-phonon scattering, the same with one isotope of each element, and the same by relaxation times, which treat every collision as resisting the flow. Tunnelling between modes gives 78% of it, or 0.51 W/(m K), which is left out of the shares of the heat above. Our own correction for the longest sound waves, which phono3py's mesh samples poorly, gives 2% of the conductivity. In grains of 100 nm, whose walls scatter every phonon, it is 0.65 W/(m K), or 100% as much. That includes 0.51 W/(m K) of tunnelling, which was calculated again with the walls' scattering added to the modes' widths. Of the heat in those grains, tunnelling aside, half is carried below 49 cm⁻¹ and nine tenths below 155, and the lowest three branches carry 43%. With tunnelling, the conductivity within such a grain is 1.15 W/(m K) along a, 0.44 along b and 0.41 along c. Tunnelling isn't calculated again for the mean values without four-phonon scattering and with one isotope of each element, but is held at 0.51 W/(m K).", "By the fitted force constants, the lowest optical mode at Γ is 31 cm⁻¹, moving the atoms mostly along b, with 100% of its kinetic energy on Pb; and the lowest mode of the waves that double the cell, at q = (1/2, 0, 1/2), is 21 cm⁻¹, moving the atoms mostly along b, with 100% of its kinetic energy on Pb. Under 40 cm⁻¹ the fit can be off by tens of cm⁻¹, and can hide a weak instability. A mode can be low because its atoms are heavy, so these shares needn't show which atom is held most loosely.", "At 600 K its phonons are strongly damped. Heat then also shifts their frequencies, which is left out, and can change the value by a third or more. The widths and the four-phonon share may be too high, and the conductivity too low, since the crystal has stiff bonds, with phonons up to 2170 cm⁻¹, and where such bonds swing, as in a molecular ion, this method can overstate four-phonon scattering.", "A separate calculation of its harmonic spectrum, by frozen waves, found no imaginary mode at its own wavevectors."]}, "run_times": {"this_property": ["Drawing of randomly displaced supercells: 1 s on 4 vCPUs (Intel Xeon).", "r²SCAN single point, 120 runs: from 7 s (30 atoms, 6 k-points) to 24 s (50 atoms, 6 k-points) on 4 vCPUs (Intel Xeon), summing to 31 min.", "r²SCAN single point, 26 runs (50 atoms): from 4 s to 18 s (both of those: 2×2×2 k-mesh) on 16 vCPUs, summing to 3.4 min.", "r²SCAN DFPT permittivity and Born charges with their ground state (10 atoms, 60 k-points, further k-points of its own for the field's response): 7 s on 16 vCPUs (AMD EPYC).", "phono3py and FourPhonon, phonon Boltzmann transport with three-phonon scattering and randomly sampled four-phonon processes, after a fit of force constants to given forces (10 atoms, 1,001 three-phonon q-points): 5.0 min on 16 vCPUs (AMD EPYC).", "Together these used 4.4 vCPU-hours."]}}